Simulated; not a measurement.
{"formula": "Sc4Ir5In", "space_group": "P4/mmm", "property": "Bader charges", "method": {"name": "r²SCAN, with Bader's analysis of the density", "program": "our DFT code", "known_error": "In our tests on over 100 crystals, our DFT code's and VASP's mean charges of an element differed by 0.01 e in the median, and by about 0.3 e at most, in perchlorates, where our DFT code's match a calculation with all the electrons."}, "notes": ["Sites are numbered by element in the order of the structure's list, and are given only where an element's atoms differ by 0.05 e or more.", "A Bader charge is not an oxidation state: in a salt it's usually smaller, and in an alloy it also counts how the atoms share the space.", "Our own script averages the atoms' charges, and gives any maximum of the density on a bond between two like atoms of a non-metal or metalloid to those atoms.", "Electrons between the atoms, as in an electride, count as an atom's unless the density has a maximum there.", "The values leave out spin–orbit coupling."], "values": {"mean_charges_e": {"Sc": 1.64, "Ir": -1.47, "In": 0.81}, "charges_of_unlike_sites_e": {"Ir1": -1.61, "Ir2": -1.6, "Ir3": -1.28}, "mean_basin_volumes_Å3": {"Sc": 9.4, "Ir": 22.9, "In": 14.2}}, "structure": {"cell": {"a": 3.225, "c": 15.943}, "sites": [["Sc", "2g", 0, 0, 0.1002], ["Sc", "2g", 0, 0, 0.3005], ["Ir", "1c", 0.5, 0.5, 0], ["Ir", "2h", 0.5, 0.5, 0.1991], ["Ir", "2h", 0.5, 0.5, 0.3974], ["In", "1b", 0, 0, 0.5]], "relaxed_in": "r²SCAN", "starting_structure": "a calculated one from the Alexandria database"}, "ground_state": {"method": "r²SCAN", "program": "our DFT code", "energy_above_hull_meV_per_atom": 24, "magnetic_order": "none"}, "notes_on_the_results": {"notes": ["The remaining notes are on the crystal's structure and ground state.", "Another structure of this formula, one from our own calculations in space group R-3m, lies 24 meV per atom below the crystal."]}, "run_times": {"this_property": ["Our DFT code, r²SCAN single point with Bader charges (10 atoms, 512 k-points): 27 s on 4 vCPUs (AMD EPYC)."]}}